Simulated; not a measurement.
{"formula": "NdRh2Si2", "space_group": "I4/mmm", "property": "plasma frequency and Fermi velocity", "method": {"name": "r²SCAN", "program": "Our DFT code and BoltzTraP2 26.3.1", "known_error": "In our tests on 28 metals, its plasma frequencies missed the measured ones by 13% in the median and were mostly too high, most of all in the magnets Fe and FeSn, at 1.7 and 2.6 times the measured."}, "notes": ["BoltzTraP2 interpolated the bands from 264 irreducible k-points. The sums over the Fermi surface are at 300 K, without spin–orbit coupling. The plasma frequency is Drude's, unscreened. All electrons are taken to have one mean free path λ, which isn't calculated. Correlations that make electrons heavier are left out.", "The remaining notes are on the crystal's structure and ground state.", "Nd is calculated as trivalent, with its 4f electrons held in the core, so their moment and levels are left out. Its PAW file is pslibrary's, regenerated with an added f projector that was set by agreement with VASP."], "values": {"plasma_frequency_eV": 4.27, "rms_fermi_velocity_1e5_m_per_s": 4.83, "resistivity_times_mean_free_path_1e-16_ohm_m2": 15.1, "lowest_plasma_frequency_eV": 3.71, "highest_plasma_frequency_eV": 5.21, "resistivity_times_mean_free_path_along_best_axis_1e-16_ohm_m2": 11.2, "resistivity_times_mean_free_path_along_worst_axis_1e-16_ohm_m2": 18.2}, "structure": {"cell": {"a": 4.089, "c": 10.144}, "sites": [["Nd", "2a", 0, 0, 0], ["Rh", "4d", 0, 0.5, 0.25], ["Si", "4e", 0, 0, 0.3741]], "relaxed_in": "r²SCAN", "starting_structure": "a measured one from the Crystallography Open Database"}, "ground_state": {"method": "r²SCAN", "program": "our DFT code", "energy_above_hull_meV_per_atom": 0, "magnetic_order_without_4f_moments": "none"}, "notes_on_the_results": {"notes": ["The plasma frequency is 3.71 eV in the ab plane and 5.21 along c, with a root mean square of 4.27.", "The resistivity times λ is 18.2 × 10⁻¹⁶ Ω m² in the ab plane and 11.2 along c, with a harmonic mean of 15.1."]}, "run_times": {"this_property": ["Our DFT code, r²SCAN single point with band energies, 3 runs (5 atoms, 512 k-points): from 6 s (bands at 89 k-points) to 13 s (bands at 264 k-points) on 4 vCPUs (AMD EPYC), summing to 28 s.", "BoltzTraP2, band interpolation and Boltzmann transport, 2 runs (5 atoms, 5 bands): 7 s (89 irreducible k-points) and 8 s (264 irreducible k-points) on 4 vCPUs (AMD EPYC).", "Together these used 2.9 vCPU-minutes."]}}